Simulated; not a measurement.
{"formula": "Y2HfAl9", "space_group": "P4/mmm", "property": "plasma frequency and Fermi velocity", "method": {"name": "r²SCAN", "program": "The DFT code and BoltzTraP2 26.3.1", "known_error": "In our tests on 28 metals, its plasma frequencies missed the measured ones by 13% in the median and were mostly too high, most of all in the magnets Fe and FeSn, at 1.7 and 2.6 times the measured."}, "notes": ["BoltzTraP2 interpolated the bands from 105 irreducible k-points. The sums over the Fermi surface are at 300 K, without spin–orbit coupling. The plasma frequency is Drude's, unscreened. All electrons are taken to have one mean free path λ, which isn't calculated. Correlations that make electrons heavier are left out."], "structure": {"cell": {"a": 4.185, "c": 12.519}, "sites": [["Y", "2g", 0, 0, 0.3288], ["Hf", "1a", 0, 0, 0], ["Al", "1c", 0.5, 0.5, 0], ["Al", "2e", 0, 0.5, 0.5], ["Al", "2h", 0.5, 0.5, 0.3302], ["Al", "4i", 0, 0.5, 0.1587]], "relaxed_in": "r²SCAN", "starting_structure": "a calculated one, made by putting other elements into a structure from the Materials Project or the Crystallography Open Database and relaxing it with the learned potential PET-OMat"}, "values": {"plasma_frequency_eV": 5.03, "rms_fermi_velocity_1e5_m_per_s": 8.65, "resistivity_times_mean_free_path_1e-16_ohm_m2": 18.9, "lowest_plasma_frequency_eV": 4.81, "highest_plasma_frequency_eV": 5.14, "resistivity_times_mean_free_path_along_best_axis_1e-16_ohm_m2": 17.5, "resistivity_times_mean_free_path_along_worst_axis_1e-16_ohm_m2": 22.6}, "ground_state": {"method": "r²SCAN", "program": "dft", "energy_above_hull_meV_per_atom": 28, "magnetic_order": "none"}, "notes_on_the_results": {"notes": ["The plasma frequency is 5.14 eV in the ab plane and 4.81 along c, with a root mean square of 5.03. On their own k-mesh, these sums have 0.24 states per eV and atom at the Fermi level.", "The resistivity times λ is 17.5 × 10⁻¹⁶ Ω m² in the ab plane and 22.6 along c, with a harmonic mean of 18.9."]}, "run_times": {"this_property": ["r²SCAN single point with band energies (12 atoms, 196 k-points, bands at 45 k-points): 14 s on 4 vCPUs (AMD EPYC).", "r²SCAN single point with band energies, 2 runs (12 atoms, 196 k-points): 5 s (bands at 105 k-points) and 12 s (bands at 320 k-points) on 16 vCPUs (AMD EPYC).", "BoltzTraP2, band interpolation and Boltzmann transport, 2 runs (12 atoms, 7 bands): 10 s (45 irreducible k-points) and 14 s (105 irreducible k-points) on 4 vCPUs (AMD EPYC).", "Together these used 7.1 vCPU-minutes."]}}